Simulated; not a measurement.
{"formula": "Ba12In3O4", "space_group": "Im-3", "property": "Bader charges", "method": {"name": "r²SCAN+rVV10, with Bader's analysis of the density", "program": "our DFT code", "known_error": "In our tests on over 100 crystals, our DFT code's and VASP's mean charges of an element differed by 0.01 e in the median, and by about 0.3 e at most, in perchlorates, where our DFT code's match a calculation with all the electrons."}, "notes": ["A Bader charge is not an oxidation state: in a salt it's usually smaller, and in an alloy it also counts how the atoms share the space.", "Our own script averages the atoms' charges, and gives any maximum of the density on a bond between two like atoms of a non-metal or metalloid to those atoms.", "Electrons between the atoms, as in an electride, count as an atom's unless the density has a maximum there."], "structure": {"cell": {"a": 10.962}, "sites": [["Ba", "24g", 0, 0.2431, 0.2658], ["In", "6b", 0, 0.5, 0.5], ["O", "8c", 0.25, 0.25, 0.25]], "relaxed_in": "r²SCAN+rVV10", "starting_structure": "a calculated one from the Alexandria database"}, "values": {"mean_charges_e": {"Ba": 1.04, "In": -2.17, "O": -1.5}, "mean_basin_volumes_Å3": {"Ba": 34.4, "In": 59.2, "O": 16.9}}, "ground_state": {"method": "r²SCAN+rVV10", "program": "our DFT code", "energy_above_hull_meV_per_atom": 20, "magnetic_order": "none"}, "run_times": {"this_property": ["Our DFT code, r²SCAN+rVV10 single point with Bader charges (19 atoms, 6×6×6 k-mesh): 23 s on 16 vCPUs (AMD EPYC)."]}}